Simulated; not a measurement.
{"formula": "SnS2", "space_group": "P-3m1", "property": "point defect", "of": {"defect": "S vacancy"}, "method": {"name": "DD-RSH-CAM supercell at one k-point, with the atoms relaxed from where r²SCAN+rVV10 left them after a search in PBEsol, and corrected for its size, with r²SCAN+rVV10's changes of energy in a larger supercell of 108 atoms", "program": "VASP 6.6.1, with our DFT code for the band gap and the permittivities, and pydefect 0.10.1 for the correction", "known_error": "Seven anion vacancies' levels were 0.2 eV from measured ones on average; those tests had no larger supercell and no relaxation in the hybrid."}, "notes": ["Charges from +2 to 0 were calculated, in a supercell of 54 atoms whose images lie 11.0 Å apart. There, at one mean-value k-point, away from Γ, VASP relaxed eight defect structures with PBEsol, and then, with r²SCAN+rVV10, the best at each charge that the defect held. A relaxation stops, often at its first step in the second functional, once it is predicted to gain under 4 meV more in the first or 8 meV in the second, and that gain is counted. One that runs out of steps may have up to 50 meV left. The size correction (after Kumagai and Oba) uses a static permittivity of 5.6 to 17.0 by axis.", "The remaining notes are on the crystal's structure and ground state.", "The gap in r²SCAN+rVV10 is typically 20 to 30% too narrow, by our tests."], "caution": "Some of these results are doubtful; see the notes after them.", "values": {"host_band_gap_eV": 2.79, "stable_charges": [2, 0], "further_charges_may_be_stable": true, "transition_levels": [{"charges": "+2/0", "above_valence_band_eV": 1.76, "below_conduction_band_eV": 1.03}]}, "structure": {"cell": {"a": 3.661, "c": 5.965}, "sites": [["Sn", "1a", 0, 0, 0], ["S", "2d", "1/3", "2/3", 0.2455]], "relaxed_in": "r²SCAN+rVV10", "starting_structure": "a calculated one from the Materials Project"}, "ground_state": {"method": "r²SCAN+rVV10", "program": "our DFT code", "energy_above_hull_meV_per_atom": 0, "magnetic_order": "none"}, "notes_on_the_results": {"notes": ["VASP then relaxed the perfect cell and three of the defect's structures in DD-RSH-CAM, on the same lattice but without dispersion forces. The perfect cell's atoms moved by up to 0.03 Å, which gained 0.17 eV, and the defect's structures were given the same moves beforehand. The valence-band top is the perfect cell's highest level, moved by r²SCAN's step from its k-point to the true top. The gap of 2.79 eV is DD-RSH-CAM's by our DFT code on r²SCAN's structure, plus the 0.10 eV by which relaxing widened it at the cell's k-point. These values leave out spin–orbit coupling, which hardly changes the ground state's gap. DD-RSH-CAM's share of exact exchange falls from 100% at short range to 15% at long range, which is the inverse of the crystal's electronic permittivity, and is half way between at 0.4 Å.", "With r²SCAN+rVV10, VASP also relaxed the states that are stable or nearly so in a larger supercell, of 108 atoms whose images lie 14.0 Å apart, and corrected them likewise. That changed their energies by −0.27 eV at +2, +0.03 eV at +1 and +0.19 eV at 0. DD-RSH-CAM wasn't run in that cell, and its energies at those charges are given the same changes.", "As the Fermi level rises through the gap, the defect's charge goes from +2 to 0. (+2/0) lies 1.76 eV above the valence-band top and 1.03 eV below the conduction-band bottom. It takes more than one electron at once, but there the charge +1 lies 0.04 eV higher, so near that a negative U isn't shown. No negative state was found to be stable in the gap.", "Counting from the valence-band top, the study from r²SCAN+rVV10's energies, in HSE06's gap of 2.3 eV, has (+2/0) at 1.53 eV. That puts (+2/0) 0.79 eV below HSE06's conduction-band bottom.", "At a charge of +2, its 3 nearest Sn (at first 2.56 Å away) move about 0.3 Å outwards. At a charge of 0, its 3 nearest Sn (at first 2.56 Å away) move by up to 0.4 Å outwards and 0.5 Å inwards.", "The defect's own relaxation in DD-RSH-CAM gained 0.01 eV at +2, 0.01 eV at +1 and 0.01 eV at 0.", "The following capture's numbers are only for information, and aren't settled, since one of its two states isn't counted as stable. At a charge of 0 the defect can capture a hole from the valence-band top, which frees 1.72 eV. The atoms then move, by 13.1 amu^½ Å in mass-weighted distance, and give 0.69 eV to phonons, so the emission peaks at 1.04 eV. Of that relaxation, 0.13 eV is the correction for the cell's size, mostly for the ions' polarisation beyond it. The motion and its forces are only those within the cell. By the forces that set off that motion, the phonons' mean energy is 23 meV, and so the Huang–Rhys factor is 29. That makes the band 0.30 eV wide at half its height in the cold, and 0.46 eV at 300 K. The two states' parabolas cross 0.39 eV up, which is the classical barrier to capture without light. Any error in DD-RSH-CAM's gap passes into these energies. This capture is at the level (+1/0), 1.72 eV above the valence-band top and 1.07 eV below the conduction-band bottom. That isn't among the levels above, since the state at a charge of +1 misses being stable by 0.04 eV where it comes nearest. In that state, with one unpaired electron and 68% of the atoms' spin on one Sn and two S, its 3 nearest Sn (at first 2.56 Å away) move by up to 0.3 Å outwards and 0.1 Å inwards.", "No run was made at a negative charge, since the search stops where PBEsol shows no level of the defect's own for more electrons, so such a state isn't ruled out."]}, "run_times": {"this_property": ["Our DFT code, r²SCAN DFPT permittivity and Born charges with their ground state (3 atoms, 243 k-points, 243-point k-mesh for the density and further k-points of its own for the field's response): 19 s on 4 vCPUs (Intel Xeon).", "Our DFT code, RPA@r²SCAN dielectric matrix at one q-point with its ground state (3 atoms, 9 k-points, 621 empty bands, 150 eV screening cutoff): 5 s on 4 vCPUs (AMD EPYC).", "Our DFT code, DD-RSH-CAM single point (3 atoms, 196 k-points): 10 s on 16 vCPUs (AMD EPYC).", "Our DFT code, DD-RSH-CAM's screened stand-in single point with band energies (3 atoms, 196 k-points, bands at 6 k-points): 34 s on 16 vCPUs (AMD EPYC).", "Our DFT code, r²SCAN single point, 2 runs (3 atoms): 4 s (196 k-points) and 5 s (700 k-points) on 4 vCPUs (AMD EPYC).", "Our DFT code, r²SCAN single point with band energies, 4 runs (3 atoms): from 3 s (196 k-points, bands at 32 k-points) to 4 s (288 k-points, bands at 4 k-points) on 4 vCPUs (AMD EPYC), summing to 15 s.", "Our DFT code, HSE06 single point with band energies (3 atoms, 196 k-points, bands at 6 k-points): 25 s on 16 vCPUs (AMD EPYC).", "Our DFT code, r²SCAN DFPT Γ-point phonons, permittivity and Born charges with their ground state (3 atoms, 243 k-points, 243-point k-mesh for the density and further k-points of its own for the field's response): 14 s on 4 vCPUs (AMD EPYC).", "pydefect, finite-size charge corrections, 12 runs: 2 to 3 s each on 4 vCPUs, summing to 28 s.", "Its runs, timed or not, include those on the perfect crystal, and the semilocal search for the defect's structures."]}}